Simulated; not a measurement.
{"formula": "FeTaTe4", "space_group": "Pmn2_1", "property": "relaxed structure and formation energy", "method": {"name": "r²SCAN+rVV10", "program": "dft", "known_error": "On layered crystals in our tests, it missed measured formation enthalpies by 0.08 eV per atom and volumes by 1.9% on average. Its competing phases and elements may have used any of our builds. Put on one zero, their energies agreed within 0.13 meV per atom in nine of ten, but about one magnetic run in fifty ended in another state."}, "notes": ["The values with spin–orbit coupling rest on a further run, with no atom moved and the spins started along c. All the others leave it out.", "The hull is built from a list of measured and predicted phases of these elements, in the same method. Most of those were relaxed by a learned potential and then loosely by DFT, which in a few left the potential's cell as it was.", "In our tests the cohesive energies of 22 transition metals missed by 0.4 eV per atom on average, and a compound carries its elements' errors in proportion.", "The states at the Fermi level are averaged over about 0.1 eV.", "A label such as Fe1 counts that element's sites, in the structure's order.", "The formation energy is relative to ferromagnetic bcc Fe, bcc Ta and trigonal Te.", "Our list of phases has no other structure of this formula, so none was compared.", "r²SCAN+rVV10 can give a metal moments that are too large, or that the real one lacks, and can choose the wrong order."], "caution": "Some of these results are doubtful; see the notes after them.", "structure": {"cell": {"a": 3.668, "b": 12.533, "c": 13.406}, "sites": [["Fe", "2a", 0, 0.0393, 0], ["Fe", "2a", 0, 0.2577, 0.4866], ["Ta", "2a", 0, 0.5557, 0.9996], ["Ta", "2a", 0, 0.7713, 0.4901], ["Te", "2a", 0, 0.0661, 0.3988], ["Te", "2a", 0, 0.1707, 0.8477], ["Te", "2a", 0, 0.3516, 0.1046], ["Te", "2a", 0, 0.3877, 0.642], ["Te", "2a", 0, 0.5673, 0.3873], ["Te", "2a", 0, 0.6973, 0.8512], ["Te", "2a", 0, 0.8477, 0.0873], ["Te", "2a", 0, 0.9158, 0.6359]], "relaxed_in": "r²SCAN+rVV10", "before_relaxation": {"source": "a guess, made by putting other elements into another crystal's structure, and relaxing or resizing it with learned potentials", "space_group": "Pmn2_1", "cell": {"a": 3.597, "b": 12.616, "c": 14.167}, "sites": [["Fe", "2a", 0, 0.0379, 0], ["Fe", "2a", 0, 0.2543, 0.4902], ["Ta", "2a", 0, 0.5528, 0.9981], ["Ta", "2a", 0, 0.7692, 0.4916], ["Te", "2a", 0, 0.0686, 0.4031], ["Te", "2a", 0, 0.1677, 0.8563], ["Te", "2a", 0, 0.353, 0.1026], ["Te", "2a", 0, 0.3846, 0.6335], ["Te", "2a", 0, 0.5692, 0.3875], ["Te", "2a", 0, 0.6975, 0.8608], ["Te", "2a", 0, 0.8521, 0.0865], ["Te", "2a", 0, 0.9137, 0.6294]]}}, "values": {"formation_energy_eV_per_atom": -0.251, "energy_above_hull_meV_per_atom": 19, "cohesive_energy_eV_per_atom": 4.13, "band_gap_eV": 0.0, "states_at_fermi_level_per_eV_per_atom": 0.29, "unenhanced_sommerfeld_coefficient_mJ_per_K2_per_mol_of_atoms": 0.68, "density_g_per_cm3": 8.05, "volume_Å3_per_atom": 25.68, "magnetic_order": "antiferromagnetic", "kind_of_order_is_decided_in_this_method": false, "net_moment_μB_per_formula_unit": 0.0, "formation_energy_with_spin_orbit_eV_per_atom": -0.25, "band_gap_with_spin_orbit_eV": 0.0, "states_at_fermi_level_with_spin_orbit_per_eV_per_atom": 0.31, "dimensions_of_bonding": 2, "is_polar": true, "nearest_neighbours_Å": {"Fe–Te": 2.62, "Ta–Te": 2.67}, "neighbours": {"Fe1 and Fe2": "6 Te at 2.62 to 2.67 Å and 2 Ta at 2.98 to 3.00 Å [FeTe₆ octahedron, angles 77 to 114°]", "Ta1": "6 Te at 2.67 to 2.92 Å and 2 Fe at 2.98 Å [TaTe₆ octahedron, angles 77 to 110°; 1 more Te at 3.84 Å]", "Ta2": "6 Te at 2.67 to 2.90 Å, 2 Fe at 3.00 Å and 2 Ta at 3.67 Å [TaTe₆ octahedron, angles 77 to 109°; 1 more Te at 3.89 Å]", "Te1 and Te7": "3 Fe at 2.63 to 2.67 Å", "Te2 and Te4": "1 Fe at 2.62 to 2.64 Å and 2 Ta at 2.74 to 2.75 Å", "Te3 and Te5": "3 Ta at 2.83 to 2.92 Å", "Te6 and Te8": "2 Fe at 2.64 to 2.65 Å and 1 Ta at 2.67 Å"}, "shortest_distances_of_other_pairs_Å": {"Fe–Fe": 3.67}, "lowest_mixture_of_other_formulas": [{"formula": "FeTaTe3", "space_group": "P2_1/m", "share_of_atoms": 0.556, "formation_energy_eV_per_atom": -0.307}, {"formula": "TaTe4", "space_group": "P4/ncc", "share_of_atoms": 0.278, "formation_energy_eV_per_atom": -0.297, "structure_is_from": "the Materials Project"}, {"formula": "FeTe2", "space_group": "Pnnm", "share_of_atoms": 0.167, "formation_energy_eV_per_atom": -0.103, "structure_is_from": "the Materials Project"}], "energy_above_that_mixture_meV_per_atom": 19}, "measured": ["Measured: density 8.35 g/cm³ (β, single crystal, 295 K, crystal partly transformed by heating to 450 °C, poor refinement, single-crystal X-ray diffraction)."], "notes_on_the_results": {"notes": ["DFT reaches this structure both by itself and after a learned potential has taken the relaxation's first steps. No distortion of lower symmetry was looked for, except any that an order of spins or orbitals brings, so the crystal may be unstable against one.", "Through its 6 Te, each Fe shares edges with 4 Fe and 2 Ta. Through its 6 Te, each Ta shares edges with 2 Fe and 4 Ta.", "The strongest bonds, judged by their lengths, form layers, and the shortest contact between those is Te–Te at 3.81 Å.", "The magnetic order is undecided, since the lowest states are too close to rank with confidence."]}, "run_times": {"relaxation_and_ground_state": ["The learned potential PET-OMat, first guess at the structure, which DFT may not use (24 atoms): 15 s on 4 vCPUs (AMD EPYC).", "r²SCAN+rVV10 single point, 25 runs: from 22 s (24 atoms, 20 k-points, spin-polarised) to 4.8 min (96 atoms, 24 k-points, spin-polarised, light settings) on 16 vCPUs (AMD EPYC), summing to 33 min.", "r²SCAN+rVV10 relaxation, 11 runs (spin-polarised): from 84 s (24 atoms, 28 k-points, 6 steps) to 5.8 min (48 atoms, 32 k-points, 7 steps) on 16 vCPUs (AMD EPYC), summing to 34 min.", "r²SCAN+rVV10 single point (24 atoms, 90 k-points, spin-polarised, light settings): 3.1 min on 16 vCPUs (AMD EPYC).", "r²SCAN+rVV10 single point with band energies (24 atoms, 162 k-points, bands at 120 k-points, spin-polarised): 3.5 min on 16 vCPUs (AMD EPYC).", "r²SCAN+rVV10 single point with density of states (24 atoms, 32 k-points, 256-point k-mesh for the density of states, spin-polarised): 98 s on 16 vCPUs (AMD EPYC).", "r²SCAN+rVV10+SOC single point with density of states (24 atoms, 32 k-points, 256-point k-mesh for the density of states): 4.5 min on 16 vCPUs (AMD EPYC).", "Together these used 21 vCPU-hours."]}}